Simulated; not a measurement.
{"formula": "BaO", "space_group": "P6_3/mmc", "property": "second-order optical susceptibility", "method": {"name": "the symmetry of the structure as r²SCAN+rVV10 relaxed it, within 0.03 Å", "program": "dft", "known_error": "It is exact for that structure, but the relaxation can lose a weak distortion, and can't find one that the starting structure's symmetry forbids."}, "notes": ["The remaining notes are on the crystal's structure and ground state.", "The gap in r²SCAN+rVV10 is typically 20 to 30% too narrow, by our tests."], "values": {"powder_d_pm_per_V": 0.0, "largest_d_with_pump_and_harmonic_polarised_alike_pm_per_V": 0.0}, "structure": {"cell": {"a": 4.519, "c": 5.552}, "sites": [["Ba", "2c", "1/3", "2/3", 0.25], ["O", "2d", "1/3", "2/3", 0.75]], "relaxed_in": "r²SCAN+rVV10", "starting_structure": "a calculated one from the Materials Project"}, "ground_state": {"method": "r²SCAN+rVV10", "program": "dft", "energy_above_hull_meV_per_atom": 69, "magnetic_order": "none"}, "notes_on_the_results": {"notes": ["It is zero, since the crystal has an inversion centre.", "The remaining notes are on the crystal's structure and ground state.", "The crystal's relaxation began in space group P6_3mc with 4 atoms in the primitive cell, and ended within 0.03 Å of the higher symmetry of space group P6_3/mmc.", "The crystal lies 69 meV per atom above another structure of this formula, a measured one (COD 9008599) in space group Fm-3m."]}}